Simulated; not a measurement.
{"title": "The residual resistivity of amorphous Co65Mo35", "composition, at.%": {"Co": 65.0, "Mo": 35.0}, "series": ["The residual resistivity of amorphous Co–Mo"], "method": "The Kubo–Greenwood formula, summed by our own script on the levels and velocities of plane-wave PAW DFT in VASP 6.6.1, in PBEsol, r²SCAN and LDA, all on structures that PBEsol relaxed at 400 eV on 2×2×2 k-points. Each method has one self-consistent run on each cell, on 8 other inequivalent k-points, at 400 eV, with a Gaussian smearing of 0.1 eV and the PBE PAW datasets Co and Mo. The moments are collinear and began parallel, but were free to turn over, and no other magnetic order was tried. Each spin's resistivity is fitted alone, and the two are combined in parallel, as if no spin flipped. PBEsol comes first, since r²SCAN tends to overestimate metals' moments. Since weak moments are easily lost, each run's charge first settled without spin, and moments of 0.8 μB on each Co then had 20 steps of plain mixing, before Pulay's. The atoms' relaxation lacked that care, and may have had smaller moments or none. A periodic cell conducts perfectly by itself, so each one's conductivity, as a mean over directions, was summed with an added scattering rate η of 0.1 to 0.5 eV (a Lorentzian's half width), and fitted to 1/(ρ + aη) + cη. The result is the cells' mean ρ, and the extrapolation is our own. The atoms are at rest, so it leaves out phonons, as well as grain boundaries, surfaces, spin–orbit coupling and localisation beyond the cell.", "structures found by": "Three glasses of 140 atoms in a cube were quenched on the learned potential PET-MAD-XS, which has no spin, with every mass set to 40 u. Each random packing was held at 4200 K for 4 ps, cooled to 1260 K at a fixed volume, in 20 ps, and then further at zero pressure. The learned potential PET-MAD relaxed its atoms, and PBEsol then relaxed those and its volume. That is a far faster quench than any real one, and a deposited film may be less dense, differently ordered, partly crystalline or of several phases.", "our tests": "We haven't tested the size of the glass's cell, or the speed of its quench.", "lab check": "This method missed its lab check on glasses. r²SCAN (or PBEsol, for one with moments) was off by a factor of 1.5 on average, where our limit for passing is 1.35, against the measured resistivities of 14 amorphous alloys of transition metals with Si, Al or N. It was too low for 12 of them, and sevenfold too low for the richest in Si. It also put two of Ti with Si in the wrong order, among three pairs that differ only in composition. All were of two elements, only one had N, and none had Cu, Ru, Rh, Ir, B, C, O or two transition metals.", "doubts": ["Its moments began parallel, and its electrons' spins never flip. Unaligned moments or spin–orbit coupling could raise the value. r²SCAN tends to overestimate metals' moments."], "results": {"PBEsol": {"the residual resistivity, in µΩ·cm": 110, "the same from each cell alone, µΩ·cm": [110, 112, 109], "the same from η of 0.2 to 0.6 eV, µΩ·cm": 109, "the same for each spin alone, along the starting moments and against them, as a mean over the cells with spin, µΩ·cm": [220, 220], "states at the Fermi level, per eV and atom": 1.2, "mean and largest size of an atom's moment, μB": [0.29, 1.32], "each cell's net moment and the sum of its atoms' moments' sizes, μB": [[36.8, 42.5], [31.4, 36.4], [36.6, 41.8]]}, "r²SCAN": {"the residual resistivity, in µΩ·cm": 129, "the same from each cell alone, µΩ·cm": [133, 129, 126], "the same from η of 0.2 to 0.6 eV, µΩ·cm": 128, "the same for each spin alone, along the starting moments and against them, as a mean over the cells with spin, µΩ·cm": [250, 270], "states at the Fermi level, per eV and atom": 0.98, "mean and largest size of an atom's moment, μB": [0.85, 1.79], "each cell's net moment and the sum of its atoms' moments' sizes, μB": [[101.5, 115.4], [100.8, 114.8], [113.0, 126.0]]}, "LDA": {"the residual resistivity, in µΩ·cm": 105, "the same from each cell alone, µΩ·cm": [105, 106, 104], "the same from η of 0.2 to 0.6 eV, µΩ·cm": 104, "the same for each spin alone, along the starting moments and against them, as a mean over the cells with spin, µΩ·cm": [210, 210], "states at the Fermi level, per eV and atom": 1.3, "mean and largest size of an atom's moment, μB": [0.15, 1.01], "each cell's net moment and the sum of its atoms' moments' sizes, μB": [[19.8, 22.4], [19.2, 21.7]]}}, "the methods' range, as % of their mean": 21, "each element's rough share of the states at the Fermi level within the atoms' spheres, in PBEsol, %": {"Co": 76, "Mo": 24}, "the relaxed cells, in PBEsol": {"density, g/cm³": 9.98, "shortest and typical distance from an atom of the first element to the nearest of the second, Å": {"Mo–Mo": [2.45, 2.64], "Mo–Co": [2.24, 2.39], "Co–Co": [2.18, 2.32]}}, "the first cell": {"vectors, Å": [[11.876, 0.0, 0.0], [0.0, 11.876, 0.0], [0.0, 0.0, 11.876]], "atoms, Å": [["Co", 6.71, 4.21, 5.53], ["Co", 5.01, 10.5, 3.33], ["Co", 3.43, 2.12, 0.32], ["Co", 2.49, 6.53, 5.31], ["Co", 0.13, 8.45, 8.6], ["Co", 0.31, 4.14, 1.36], ["Co", 1.61, 10.09, 2.51], ["Co", 5.37, 6.73, 8.15], ["Co", 1.38, 0.32, 5.96], ["Co", 10.1, 4.08, 9.88], ["Co", 3.95, 9.83, 9.93], ["Co", 0.09, 6.7, 4.92], ["Co", 3.81, 6.52, 0.52], ["Co", 7.21, 2.59, 7.29], ["Co", 0.92, 0.34, 9.81], ["Co", 0.46, 4.21, 10.75], ["Co", 0.08, 8.42, 10.91], ["Co", 1.18, 8.12, 1.18], ["Co", 3.72, 2.05, 4.28], ["Co", 9.95, 3.58, 2.13], ["Co", 1.49, 2.67, 5.09], ["Co", 3.1, 9.23, 4.4], ["Co", 8.56, 10.93, 10.5], ["Co", 9.53, 8.5, 10.26], ["Co", 4.86, 9.22, 0.09], ["Co", 5.35, 2.44, 5.88], ["Co", 1.79, 4.63, 6.43], ["Co", 0.44, 0.71, 3.81], ["Co", 8.27, 3.96, 8.64], ["Co", 11.61, 6.44, 2.31], ["Co", 0.23, 4.33, 8.46], ["Co", 7.88, 3.87, 11.31], ["Co", 1.96, 5.91, 1.74], ["Co", 5.1, 1.03, 10.69], ["Co", 11.08, 6.38, 9.81], ["Co", 5.63, 5.23, 3.61], ["Co", 11.18, 11.29, 2.25], ["Co", 5.17, 7.97, 4.05], ["Co", 10.09, 5.23, 7.82], ["Co", 11.05, 0.59, 8.05], ["Co", 6.24, 9.28, 2.0], ["Co", 10.99, 0.45, 11.4], ["Co", 3.91, 8.13, 6.3], ["Co", 11.03, 8.77, 6.27], ["Co", 1.5, 8.43, 6.1], ["Co", 0.52, 6.27, 11.85], ["Co", 8.73, 8.61, 6.11], ["Co", 9.99, 10.07, 4.25], ["Co", 3.49, 4.3, 4.6], ["Co", 2.89, 10.32, 6.54], ["Co", 3.6, 6.35, 3.28], ["Co", 11.49, 4.36, 5.93], ["Co", 7.13, 0.19, 2.85], ["Co", 5.6, 5.09, 11.86], ["Co", 10.44, 2.87, 7.74], ["Co", 9.86, 6.45, 5.91], ["Co", 5.14, 8.98, 8.19], ["Co", 3.11, 6.13, 7.59], ["Co", 5.51, 0.54, 4.5], ["Co", 4.48, 3.49, 10.35], ["Co", 1.85, 0.48, 1.66], ["Co", 1.44, 7.82, 3.48], ["Co", 8.92, 0.97, 7.02], ["Co", 11.45, 1.68, 1.76], ["Co", 11.52, 2.22, 9.76], ["Co", 11.31, 9.03, 2.4], ["Co", 3.78, 0.63, 6.28], ["Co", 8.84, 6.12, 9.58], ["Co", 7.61, 1.8, 5.01], ["Co", 1.59, 10.0, 9.81], ["Co", 1.52, 6.38, 9.6], ["Co", 8.38, 3.69, 3.71], ["Co", 3.27, 2.96, 6.61], ["Co", 2.81, 1.84, 9.92], ["Co", 8.02, 7.77, 2.1], ["Co", 7.98, 2.31, 1.75], ["Co", 4.86, 11.23, 8.07], ["Co", 10.38, 5.12, 4.01], ["Co", 2.66, 11.76, 8.41], ["Co", 3.55, 10.78, 1.37], ["Co", 7.08, 10.2, 7.52], ["Co", 9.79, 7.6, 8.04], ["Co", 6.61, 2.69, 9.61], ["Co", 11.47, 3.03, 3.7], ["Co", 10.73, 11.42, 5.9], ["Co", 6.21, 10.17, 9.94], ["Co", 9.22, 5.86, 2.25], ["Co", 7.54, 1.3, 11.34], ["Co", 6.38, 0.52, 6.67], ["Co", 5.56, 7.64, 10.5], ["Co", 10.27, 10.02, 0.24], ["Mo", 5.19, 10.27, 5.73], ["Mo", 4.93, 5.97, 5.75], ["Mo", 9.93, 2.6, 11.86], ["Mo", 6.53, 5.29, 9.68], ["Mo", 6.44, 8.05, 6.32], ["Mo", 2.83, 11.66, 4.03], ["Mo", 3.92, 5.96, 9.97], ["Mo", 0.64, 10.54, 7.55], ["Mo", 9.06, 3.84, 5.97], ["Mo", 4.61, 1.81, 8.33], ["Mo", 5.76, 6.91, 1.75], ["Mo", 6.04, 2.79, 3.41], ["Mo", 7.45, 8.2, 9.0], ["Mo", 3.55, 8.53, 2.06], ["Mo", 3.1, 11.61, 11.15], ["Mo", 5.84, 2.67, 0.5], ["Mo", 7.35, 9.16, 4.13], ["Mo", 1.24, 4.93, 3.8], ["Mo", 9.49, 10.35, 7.79], ["Mo", 8.07, 11.26, 5.3], ["Mo", 9.07, 0.29, 0.99], ["Mo", 10.18, 5.18, 0.13], ["Mo", 9.59, 1.09, 3.58], ["Mo", 2.55, 4.38, 11.82], ["Mo", 1.93, 2.62, 2.61], ["Mo", 7.28, 4.74, 1.76], ["Mo", 6.16, 11.36, 0.58], ["Mo", 10.18, 7.68, 0.68], ["Mo", 1.0, 1.98, 11.72], ["Mo", 5.18, 4.23, 7.72], ["Mo", 2.54, 4.05, 8.85], ["Mo", 1.31, 1.98, 7.82], ["Mo", 4.07, 4.16, 2.06], ["Mo", 0.54, 10.06, 4.63], ["Mo", 9.24, 1.52, 9.47], ["Mo", 7.68, 6.35, 4.39], ["Mo", 0.82, 10.52, 0.25], ["Mo", 7.5, 9.12, 11.79], ["Mo", 9.96, 7.72, 3.84], ["Mo", 2.61, 8.2, 11.17], ["Mo", 7.72, 5.98, 7.17], ["Mo", 4.51, 0.97, 2.16], ["Mo", 11.13, 1.82, 5.75], ["Mo", 2.7, 8.36, 8.36], ["Mo", 10.93, 10.53, 9.82], ["Mo", 8.78, 10.09, 2.25], ["Mo", 0.32, 6.51, 7.31], ["Mo", 7.01, 0.34, 9.01], ["Mo", 7.78, 6.6, 11.66]]}, "run_times": ["melting and quenching, on the learned potential PET-MAD-XS, 3 runs (140 atoms): 708 to 1,324 s each on 4 vCPUs (AMD EPYC, Intel Xeon).", "relaxations with the learned potential PET-MAD, and not DFT, 3 runs (140 atoms): 32 to 47 s each on 4 vCPUs (Intel Xeon).", "PBEsol test for moments, in VASP, 3 runs (140 atoms): 1,583 to 2,452 s each on 32 vCPUs (AMD EPYC, Intel Xeon).", "PBEsol relaxation, in VASP, 7 runs (140 atoms): 2,277 to 9,461 s each on 32 vCPUs (AMD EPYC, Intel Xeon).", "r²SCAN single point with optical matrix elements, in VASP, 3 runs (140 atoms): 5,807 to 11,951 s each on 32 vCPUs (AMD EPYC).", "PBEsol single point with optical matrix elements, in VASP, 3 runs (140 atoms): 3,639 to 5,292 s each on 32 vCPUs (AMD EPYC, Intel Xeon).", "LDA single point with optical matrix elements, in VASP, 3 runs (140 atoms): 4,814 to 5,648 s each on 32 vCPUs (AMD EPYC, Intel Xeon)."]}